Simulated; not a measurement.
{"material": "amorphous SiO₂/largely crystalline HfO₂ with an oxide layer of 75% V and 25% La", "family": "dipole layers between amorphous silica and largely crystalline hafnia", "design": {"dopant": "La", "codopant": "V", "share": 75}, "added_cations_1e14_per_cm2": {"La": 1.81, "V": 5.44}, "method": "Learned potentials made this structure. NEP89 quenched the two films, and PET-MAD relaxed them, and then, with every mass set to 25 u, melted the middle of the stack at 5000 K, held it at 3200 K for 4.5 ps, cooled it to 1400 K in 9 ps and then to 100 K, and relaxed it. r²SCAN at 500 eV (PAW, Γ point, dipole correction) then relaxed it for up to 12 steps, towards 0.12 eV/Å. Atoms tagged 0 stayed where the potentials put them, and those tagged 2 moved as one body. The undoped stacks' and crystalline oxides' values were calculated beforehand in the DFT code, with the same PAW files. A threshold shift is the vacuum step of a blank, which is the same stack with a layer of HfO₂, less this stack's.", "check_against_measurements": "This method missed its check: for six elements, differences between mean shifts were 0.32 V off, where 0.25 was allowed and predicting no change gives 0.44. That supports a large change's direction, and not its size. The other quantities are unchecked. No measured shift was compared for V.", "limits": "There is no silicon channel, gate metal or fixed charge, and the layer was put at the interface by hand. The potentials have no explicit long-range electrostatics. PET-MAD's energies favour large dipoles more than r²SCAN's do, so it probably exaggerates differences between layers. The slab's free faces can set its gap. The melt's height is fixed by an assumed volume for each oxide, which the added thickness mostly repeats.", "note": "This is one small glass. Its step scatters from glass to glass by 0.6 to 1.2 V, depending on the layer, so only the mean of many is a prediction. A state's shares are as the DFT code divides it among the atoms, and another division would give other shares.", "zero_of_the_shifts": "The blank only adds HfO₂ to HfO₂, which should shift nothing, yet its vacuum step lies 0.26 ± 0.05 V from that of the stack with no layer, for an unknown cause. So the zero of these shifts is unsure by about that much, and those from the blank were mostly more negative than the measured ones.", "threshold_shift_of_all_cells_V": {"mean": -0.343, "standard_error": 0.073, "cells": 127, "mean_from_the_stack_with_no_layer": -0.077}, "r2SCAN": {"vacuum_step_hafnia_less_silica_eV": -0.844, "slab_gap_eV": 2.123, "highest_filled_state_shares": {"O": 0.95, "Si": 0.0, "Hf": 0.05, "V": 0.0, "La": 0.0}, "lowest_empty_state_shares": {"O": 0.26, "Si": 0.0, "Hf": 0.02, "V": 0.72, "La": 0.0}, "threshold_shift_V": -0.764, "largest_force_left_eV_per_angstrom": 0.414, "dopants": {"La": {"effective_coordination_number": 5.33, "oxygen_bond_angstrom": 2.426, "share_of_its_oxygens_on_Si": 0.25, "share_of_its_oxygens_on_Hf": 0.5}, "V": {"effective_coordination_number": 3.76, "oxygen_bond_angstrom": 1.714, "share_of_its_oxygens_on_Si": 0.09, "share_of_its_oxygens_on_Hf": 0.61}}, "Si_O_Si_bridges": 46, "oxygens_on_one_Si": 4, "O_O_bonds": 0}, "structure_from_the_learned_potentials": {"cell_angstrom": [10.5, 10.5, 30.0], "elements": "O O O Si O Si O Si O O O Si Si O Si O Si O O Si O O O Si Si O O O Si Si O Si O Si O Si O Si O Si O O Si O Si O O O O Si O O O O O O O O O O Si O Si O Si O O O O O Si O Hf Hf O Hf O O O O O O Hf O Hf Hf O Hf O Hf O O O O O Hf Hf Hf O O Hf O Hf O O O O Hf Hf O O O Hf O O O Hf O O Hf O O O Hf O O O O O O Hf O Hf O O O Hf O O Hf O O Hf O O V V O O O O O O V O O O O O V La O O La O O O V V O", "tags": "11101001101000111110100100000011100101010110010010110101001111001000111022211212212212111122111211121212112121212212112221222121211121221212122111111111111111111111111111", "positions_angstrom": [[2.814, 5.596, 10.049], [3.728, 1.713, 12.006], [4.341, 0.288, 9.851], [3.048, 6.274, 8.584], [5.85, 5.702, 9.889], [3.704, 4.766, 6.119], [3.866, 1.414, 7.629], [4.238, 0.272, 11.47], [0.512, 8.983, 12.253], [5.513, 8.206, 5.504], [7.082, 5.744, 12.207], [8.765, 9.824, 6.437], [5.03, 0.634, 8.446], [2.208, 0.648, 5.68], [1.997, 8.669, 11.623], [5.857, 10.444, 11.806], [5.66, 7.152, 9.161], [8.894, 1.808, 9.81], [9.955, 9.788, 9.998], [8.962, 6.721, 6.628], [4.497, 6.055, 12.222], [8.94, 5.704, 7.908], [10.147, 10.12, 5.592], [3.021, 5.714, 11.653], [7.987, 1.631, 8.424], [7.657, 6.452, 5.658], [0.04, 3.918, 9.065], [5.44, 9.821, 7.555], [5.764, 9.775, 5.948], [8.961, 4.293, 8.704], [3.292, 9.586, 12.069], [6.634, 8.985, 11.599], [0.99, 1.282, 9.425], [3.611, 1.467, 6.029], [2.461, 5.691, 5.516], [5.857, 6.486, 12.958], [8.666, 0.412, 7.627], [2.947, 2.778, 13.016], [1.766, 6.825, 7.763], [0.874, 10.143, 9.258], [6.324, 6.992, 7.702], [8.174, 4.549, 10.077], [10.471, 2.185, 12.819], [6.371, 1.542, 8.496], [6.106, 6.777, 6.096], [9.786, 0.718, 12.387], [8.414, 3.063, 7.774], [5.112, 5.533, 5.693], [1.897, 9.158, 10.055], [1.471, 6.856, 6.154], [6.29, 8.312, 10.146], [8.216, 9.26, 11.825], [4.819, 0.511, 5.352], [2.694, 4.259, 12.338], [8.879, 8.308, 7.033], [6.3, 3.386, 11.473], [3.632, 4.993, 7.74], [3.628, 3.132, 5.706], [2.198, 7.1, 11.959], [3.925, 2.853, 14.317], [9.742, 9.785, 11.615], [6.09, 8.076, 12.809], [1.202, 9.896, 6.099], [1.726, 8.403, 5.619], [6.798, 4.792, 10.891], [1.096, 9.805, 7.703], [4.09, 7.516, 8.782], [7.354, 10.024, 5.62], [6.934, 9.416, 18.935], [0.216, 2.915, 11.391], [10.453, 2.463, 9.883], [10.402, 6.494, 5.886], [4.028, 9.427, 24.214], [9.285, 9.422, 24.226], [5.174, 0.674, 24.648], [3.024, 9.509, 20.487], [1.711, 4.255, 21.016], [0.248, 2.422, 22.829], [4.042, 0.943, 20.172], [5.5, 5.926, 22.829], [5.171, 4.176, 24.643], [4.142, 7.792, 20.775], [4.024, 5.923, 24.213], [8.03, 2.422, 22.643], [5.717, 0.532, 19.079], [1.366, 0.674, 23.111], [6.819, 3.978, 20.966], [10.317, 3.679, 18.336], [3.729, 3.611, 18.194], [0.557, 7.531, 19.019], [0.251, 9.424, 22.83], [8.026, 5.925, 22.642], [9.353, 0.625, 20.438], [9.535, 3.68, 20.105], [3.497, 1.133, 16.371], [1.36, 7.672, 23.107], [5.713, 4.335, 19.334], [2.71, 2.547, 20.515], [0.819, 0.3, 16.649], [2.734, 0.678, 24.586], [0.324, 0.567, 19.084], [10.428, 7.668, 24.641], [3.08, 5.887, 20.605], [5.17, 7.674, 24.644], [4.555, 6.0, 19.134], [1.656, 7.542, 20.795], [7.989, 0.674, 24.604], [5.652, 7.732, 19.361], [4.025, 2.423, 24.216], [4.387, 9.379, 18.824], [2.773, 5.92, 22.624], [9.861, 5.892, 18.348], [1.362, 4.172, 23.108], [2.779, 9.435, 22.626], [8.011, 6.808, 16.522], [5.506, 9.427, 22.834], [8.13, 2.43, 20.572], [9.427, 1.863, 18.063], [2.731, 4.175, 24.582], [9.282, 2.419, 24.225], [0.246, 5.921, 22.825], [8.55, 0.674, 15.852], [7.985, 7.674, 24.599], [6.616, 4.174, 23.125], [10.427, 4.171, 24.643], [4.196, 4.006, 20.642], [2.778, 2.422, 22.625], [9.612, 8.108, 20.174], [2.731, 7.676, 24.576], [1.597, 0.641, 20.932], [8.186, 9.351, 20.558], [8.556, 4.041, 17.16], [9.28, 5.92, 24.224], [6.792, 2.496, 18.878], [7.984, 4.173, 24.599], [8.034, 9.432, 22.643], [7.605, 2.153, 16.836], [10.432, 0.671, 24.646], [6.784, 7.904, 21.003], [6.62, 0.675, 23.128], [2.263, 8.426, 14.741], [5.505, 2.424, 22.835], [6.615, 7.675, 23.126], [1.975, 5.8, 18.819], [1.67, 9.426, 18.951], [8.213, 5.75, 17.687], [5.288, 6.072, 16.214], [5.904, 1.033, 17.111], [9.266, 2.81, 13.648], [1.208, 7.702, 17.017], [0.613, 6.198, 14.685], [5.129, 0.408, 14.444], [9.606, 9.532, 18.015], [9.81, 10.094, 16.396], [6.019, 4.829, 17.101], [5.306, 7.538, 17.029], [1.318, 2.341, 18.996], [3.576, 5.645, 16.231], [6.795, 0.68, 20.899], [4.795, 1.648, 15.414], [7.222, 2.032, 13.04], [5.781, 6.124, 14.54], [1.487, 2.14, 13.433], [3.056, 9.409, 16.69], [6.509, 2.628, 15.217], [7.088, 6.046, 19.017], [9.912, 8.822, 15.233], [0.842, 7.657, 15.277], [2.728, 4.791, 17.525], [1.376, 4.08, 16.907]]}, "structure_after_r2SCAN": {"cell_angstrom": [10.5, 10.5, 30.0], "elements": "O O O Si O Si O Si O O O Si Si O Si O Si O O Si O O O Si Si O O O Si Si O Si O Si O Si O Si O Si O O Si O Si O O O O Si O O O O O O O O O O Si O Si O Si O O O O O Si O Hf Hf O Hf O O O O O O Hf O Hf Hf O Hf O Hf O O O O O Hf Hf Hf O O Hf O Hf O O O O Hf Hf O O O Hf O O O Hf O O Hf O O O Hf O O O O O O Hf O Hf O O O Hf O O Hf O O Hf O O V V O O O O O O V O O O O O V La O O La O O O V V O", "tags": "11101001101000111110100100000011100101010110010010110101001111001000111022211212212212111122111211121212112121212212112221222121211121221212122111111111111111111111111111", "positions_angstrom": [[2.752, 5.586, 10.023], [3.701, 1.731, 12.071], [4.345, 0.328, 9.869], [3.048, 6.274, 8.584], [5.852, 5.706, 9.85], [3.704, 4.766, 6.119], [3.866, 1.414, 7.629], [4.184, 0.297, 11.487], [0.447, 9.018, 12.216], [5.513, 8.206, 5.504], [7.012, 5.699, 12.188], [8.765, 9.824, 6.437], [5.03, 0.634, 8.446], [2.208, 0.648, 5.68], [1.939, 8.677, 11.621], [5.784, 10.446, 11.87], [5.656, 7.161, 9.156], [8.899, 1.813, 9.808], [9.926, 9.825, 9.973], [8.962, 6.721, 6.628], [4.439, 6.16, 12.072], [8.94, 5.704, 7.908], [10.147, 10.12, 5.592], [2.949, 5.728, 11.622], [7.987, 1.631, 8.424], [7.657, 6.452, 5.658], [0.04, 3.918, 9.065], [5.44, 9.821, 7.555], [5.764, 9.775, 5.948], [8.961, 4.293, 8.704], [3.235, 9.6, 12.053], [6.592, 9.013, 11.595], [0.999, 1.278, 9.386], [3.611, 1.467, 6.029], [2.461, 5.691, 5.516], [5.786, 6.495, 12.872], [8.666, 0.412, 7.627], [2.869, 2.794, 13.051], [1.766, 6.825, 7.763], [0.859, 10.143, 9.248], [6.324, 6.992, 7.702], [8.186, 4.564, 10.08], [10.439, 2.247, 12.761], [6.371, 1.542, 8.496], [6.106, 6.777, 6.096], [9.736, 0.774, 12.365], [8.414, 3.063, 7.774], [5.112, 5.533, 5.693], [1.866, 9.156, 10.048], [1.471, 6.856, 6.154], [6.259, 8.341, 10.141], [8.161, 9.349, 11.783], [4.819, 0.511, 5.352], [2.69, 4.283, 12.361], [8.879, 8.308, 7.033], [6.262, 3.353, 11.349], [3.632, 4.993, 7.74], [3.628, 3.132, 5.706], [2.099, 7.098, 11.917], [3.665, 2.844, 14.472], [9.697, 9.842, 11.586], [6.103, 8.073, 12.796], [1.202, 9.896, 6.099], [1.726, 8.403, 5.619], [6.774, 4.776, 10.844], [1.096, 9.805, 7.703], [4.09, 7.516, 8.782], [7.354, 10.024, 5.62], [6.424, 9.558, 18.688], [0.293, 2.906, 11.331], [10.469, 2.458, 9.845], [10.402, 6.494, 5.886], [3.442, 9.588, 23.964], [8.699, 9.584, 23.976], [4.589, 0.836, 24.398], [2.524, 9.703, 20.222], [1.148, 4.413, 20.737], [-0.337, 2.584, 22.579], [3.507, 1.096, 19.915], [4.915, 6.087, 22.579], [4.585, 4.338, 24.393], [3.595, 7.96, 20.515], [3.438, 6.085, 23.963], [7.445, 2.584, 22.393], [5.18, 0.679, 18.719], [0.78, 0.836, 22.861], [6.246, 4.153, 20.72], [9.892, 3.84, 18.145], [3.184, 3.814, 17.974], [0.099, 7.734, 18.705], [-0.334, 9.585, 22.581], [7.44, 6.087, 22.392], [8.73, 0.828, 20.162], [8.966, 3.739, 19.84], [3.605, 1.359, 16.909], [0.775, 7.834, 22.857], [5.17, 4.474, 19.075], [2.196, 2.704, 20.28], [0.68, 0.357, 15.74], [2.149, 0.84, 24.336], [-0.231, 0.69, 18.939], [9.842, 7.83, 24.391], [2.543, 6.05, 20.359], [4.585, 7.836, 24.394], [4.049, 6.155, 18.911], [1.09, 7.687, 20.515], [7.403, 0.836, 24.354], [5.135, 7.878, 19.113], [3.44, 2.585, 23.966], [3.898, 9.515, 18.562], [2.188, 6.082, 22.374], [9.388, 6.052, 18.195], [0.776, 4.334, 22.859], [2.194, 9.596, 22.376], [7.59, 6.943, 16.343], [4.92, 9.588, 22.584], [7.497, 2.594, 20.339], [9.13, 1.981, 17.691], [2.145, 4.337, 24.332], [8.697, 2.581, 23.976], [-0.34, 6.082, 22.576], [8.408, 0.941, 15.273], [7.4, 7.836, 24.349], [6.03, 4.336, 22.875], [9.842, 4.332, 24.393], [3.653, 4.163, 20.404], [2.192, 2.583, 22.375], [9.153, 8.582, 19.707], [2.146, 7.838, 24.326], [1.036, 0.778, 20.714], [7.584, 9.546, 20.33], [8.141, 4.181, 16.95], [8.694, 6.082, 23.975], [6.254, 2.646, 18.58], [7.399, 4.335, 24.349], [7.449, 9.593, 22.393], [7.402, 2.204, 16.555], [9.846, 0.833, 24.396], [6.262, 8.034, 20.757], [6.034, 0.837, 22.878], [1.966, 8.412, 14.466], [4.919, 2.586, 22.585], [6.03, 7.837, 22.876], [1.495, 5.958, 18.549], [1.212, 9.636, 18.665], [7.753, 5.875, 17.504], [4.86, 6.16, 16.015], [5.97, 0.853, 16.79], [9.228, 2.991, 13.467], [0.822, 7.811, 16.738], [0.273, 6.246, 14.419], [4.27, 0.244, 14.673], [9.395, 9.864, 17.458], [9.612, 10.279, 15.802], [5.562, 4.916, 16.908], [4.876, 7.639, 16.803], [0.832, 2.44, 18.77], [3.147, 5.758, 15.929], [6.19, 0.825, 20.608], [4.554, 1.615, 15.497], [7.272, 2.05, 12.917], [5.553, 6.114, 14.424], [1.414, 2.146, 13.422], [2.677, 9.591, 16.354], [6.212, 2.563, 14.956], [6.59, 6.185, 18.789], [9.552, 8.848, 14.808], [0.504, 7.714, 14.983], [2.23, 4.971, 17.235], [0.873, 4.238, 16.646]]}, "run_times": ["melt and quench of 2 cells with the learned potential PET-MAD, 64 runs (170 atoms): 3,049 to 9,246 s each on 4 vCPUs (AMD EPYC).", "r²SCAN relaxation, 128 runs (170 atoms): 120 to 1,245 s each on 16 vCPUs (AMD EPYC, Intel Xeon).", "HSE06 single point, 4 runs (170 atoms): 857 to 1,393 s each on 16 vCPUs (AMD EPYC, Intel Xeon)."]}